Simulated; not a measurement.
{"formula": "MnAl2(PO4)2(OH)2·8H2O", "space_group": "P-1", "property": "surface energy and band edges", "of": {"face": "(1 0 1)", "termination": "H (out of PH3), with 2 O (out of O3H) at 0.46 Å, H at 0.60 Å, OH (out of O3H) at 0.89 Å, PH2 (out of PH3) at 1.30 Å and O at 1.52 Å beneath it as cut"}, "method": {"name": "r²SCAN+U (U = 1.7 eV on Mn) on a slab", "program": "dft"}, "notes": ["The cut isn't flat, but goes round some atoms.", "The cut breaks 4.6 Al–O (1.89 to 1.91 Å) bonds per nm², besides 4.6 H···O (1.75 to 2.19 Å) hydrogen bonds, for the two new faces together.", "With a U, the d or f electrons at a face may have several states, and no other was sought.", "The slab is bare and stoichiometric. A learned potential (PET-OMat) chose its cut and starting positions, from which r²SCAN+U relaxed it, with its middle held.", "The remaining notes are on the crystal's structure and ground state.", "In our tests on oxides of divalent Mn or Ni, the gap in r²SCAN with a U was mostly too narrow, by up to 1.8 eV.", "r²SCAN+U can choose the wrong magnetic order, or give one to a crystal that really has none."], "caution": "Some of these results are doubtful; see the notes after them.", "values": {"surface_energy_J_per_m2": null, "ionisation_energy_eV": null, "electron_affinity_eV": null}, "structure": {"cell": {"a": 5.234, "b": 6.934, "c": 10.328, "alpha": 96.74, "beta": 101.66, "gamma": 110.38}, "sites": [["Mn", "1a", 0, 0, 0], ["Al", "1f", 0.5, 0, 0.5], ["Al", "1h", 0.5, 0.5, 0.5], ["H", "2i", 0.0855, 0.6537, 0.813], ["H", "2i", 0.09, 0.5769, 0.264], ["H", "2i", 0.1682, 0.6726, 0.5116], ["H", "2i", 0.1941, 0.4059, 0.9505], ["H", "2i", 0.3158, 0.4951, 0.72], ["H", "2i", 0.3055, 0.9306, 0.2064], ["H", "2i", 0.3247, 0.4239, 0.1029], ["H", "2i", 0.3901, 0.3022, 0.6712], ["H", "2i", 0.463, 0.0153, 0.8713], ["P", "2i", 0.0123, 0.9222, 0.6636], ["O", "2i", 0.0848, 0.51, 0.8026], ["O", "2i", 0.0937, 0.905, 0.8123], ["O", "2i", 0.129, 0.2988, 0.4274], ["O", "2i", 0.1872, 0.9579, 0.352], ["O", "2i", 0.2609, 0.331, 0.0155], ["O", "2i", 0.2856, 0.0439, 0.6244], ["O", "2i", 0.3317, 0.9225, 0.1147], ["O", "2i", 0.3559, 0.7095, 0.497], ["O", "2i", 0.4574, 0.4582, 0.682]], "relaxed_in": "r²SCAN+U (U = 1.7 eV on Mn)", "starting_structure": "a calculated one from the Materials Project", "slab": {"atoms": 205, "thickness_A": 19.5, "surface_cell": {"a": 6.93, "b": 12.49, "gamma": 87.2}}}, "ground_state": {"method": "r²SCAN+U", "program": "dft", "energy_above_hull_meV_per_atom": 1, "magnetic_order": "ferromagnetic", "kind_of_order_is_decided_in_this_method": false}, "notes_on_the_results": {"notes": ["More than 3.5 Å below the face, neighbouring atoms move 1.2 Å against each other as the slab relaxes, so it may no longer be a piece of this crystal. So its figures are unreliable, and none is given as a value.", "The remaining notes are on the crystal's structure and ground state.", "The magnetic order is undecided, since the lowest states are too close to rank with confidence.", "The gap depends on the order: in r²SCAN+U and on the same k-points, another state, with opposed spins and no net moment, has a gap that is 0.07 eV wider."], "on_the_method": {"known_error": "None applies, since it gives no value."}}, "run_times": {"this_property": ["The learned potential PET-OMat, first guess at the structure, which DFT may not use (41 atoms): 15 s on 4 vCPUs (AMD EPYC).", "The learned potential PET-OMat, screening and relaxations of candidate slabs, 7 runs: from 13 s (at most 96 atoms) to 18 min (at most 200 atoms, 10 faces) on 16 vCPUs, summing to 46 min.", "r²SCAN+U relaxation in a fixed cell, 8 runs (spin-polarised, cell with vacuum): from 2.7 min (246 atoms, 6 k-points, 8 steps) to 9.8 min (205 atoms, 6 k-points, 18 steps) on 16 vCPUs, summing to 49 min.", "r²SCAN+U single point, 23 runs (spin-polarised): from 15 s (41 atoms, 42 k-points) to 26 min (123 atoms, 55 k-points, cell with vacuum) on 16 vCPUs (Intel Xeon), summing to 2.1 h.", "r²SCAN+U single point with band energies, 5 runs (spin-polarised): from 15 s (41 atoms, 18 k-points, bands at 1 k-point) to 23 min (123 atoms, 55 k-points, bands at 22 k-points, cell with vacuum) on 16 vCPUs (Intel Xeon), summing to 40 min.", "HSE06 single point with band energies (41 atoms, 18 k-points, bands at 1 k-point, spin-polarised): 58 s on 16 vCPUs (Intel Xeon).", "HSE06 single point, 2 runs (spin-polarised, cell with vacuum): 4.4 min (164 atoms, 2 k-points) and 5.3 min (82 atoms, 8 k-points) on 16 vCPUs (Intel Xeon).", "Together these used 72 vCPU-hours.", "These runs were for 6 cuts of its faces together."]}}